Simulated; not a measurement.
{"formula": "SrRhSn2", "space_group": "Cmcm", "property": "orbital make-up of the electronic states", "method": {"name": "r²SCAN, with Löwdin's projections of the states", "program": "our DFT code", "known_error": "In our tests on 61 crystals, our DFT code and VASP agreed within 0.05 eV on a centre and 1 point on a share nine times in ten, but another choice of orbitals often changes a share by 10 to 60% of itself, and typically moves a centre by 0.1 eV, or by 0.3 for an early metal's d and 0.7 for a metal's p."}, "notes": ["Our DFT code projects the states on free atoms' orbitals, made orthogonal by Löwdin's method, and our own script averages over energy, so counts and shares are approximate.", "A shell's centre is the mean energy of the middle 80% of its filled states, over all its element's atoms, and its marks are the means around their 10% and 90% points. Its count includes its share of the bonds, so a formally empty shell has one too.", "Energies are from the Fermi level, and states are counted down to −12 eV, or −17 for Sn 5s and Sn 5p. A shell may have gaps between its marks, so its centre is a mean and needn't be a level. Weight in a distant band can pull a mark far out, and the centre too.", "Densities of states are of both spins, and are converged to about 5%, except beside narrow peaks and in dips. Those at the Fermi level are averaged over about 0.1 eV, so beside a steep edge they take in its tail.", "The rest of the states lies in shells that aren't named, such as most elements' outer s, or in no orbital, as between the atoms. Most metals' empty p shells aren't projected on, so their neighbours' counts and shares take in part of that weight.", "The empty d shell of Sr is projected on for the shares, and not for the counts.", "The d shell of Sr is wide enough to take in part of the neighbours' states, so its weight at the Fermi level can be too high.", "These states are calculated without spin–orbit coupling, which would split Sn 5p."], "values": {"filled_shells": {"Rh 4d": {"electrons_per_atom": 8.6, "centre_eV": -2.34, "lower_mark_eV": -4.1, "upper_mark_eV": -1.0}, "Sn 5s": {"electrons_per_atom": 1.5, "centre_eV": -7.47, "lower_mark_eV": -9.5, "upper_mark_eV": -2.8}, "Sn 5p": {"electrons_per_atom": 2.9, "centre_eV": -2.79, "lower_mark_eV": -6.1, "upper_mark_eV": -0.6}}, "states_at_the_fermi_level_per_eV_per_atom": 0.43, "mean_states_per_eV_per_atom_in_ranges_from_the_fermi_level": {"−1.5 to 0 eV": 0.61, "−0.3 to 0 eV": 0.44, "0 to 0.3 eV": 0.42, "0 to 1.5 eV": 0.36}, "shares_at_the_fermi_level_percent": {"Sn 5p": 40, "Rh 4d": 28, "Sr 4d": 19, "Sn 5s": 7, "the rest": 6}, "states_at_the_fermi_level_per_eV_per_atom_of_its_element": {"Sr 4d": 0.32, "Rh 4d": 0.49, "Sn 5s": 0.065, "Sn 5p": 0.34}}, "structure": {"cell": {"a": 4.385, "b": 11.728, "c": 7.618}, "sites": [["Sr", "4c", 0, 0.058, 0.25], ["Rh", "4c", 0, 0.7856, 0.25], ["Sn", "8f", 0, 0.3422, 0.0507]], "relaxed_in": "r²SCAN", "starting_structure": "a calculated one from the Alexandria database"}, "ground_state": {"method": "r²SCAN", "program": "our DFT code", "energy_above_hull_meV_per_atom": 0, "magnetic_order": "none"}, "notes_on_the_results": {"notes": ["Within 1.5 eV of the Fermi level the density of states, per eV and atom and averaged over about 0.1 eV, is highest (0.81) at −1.30 eV. Within 1.5 eV of the Fermi level it is lowest (0.32) at +0.70 eV."]}, "run_times": {"this_property": ["Our DFT code, r²SCAN single point with density of states, 2 runs (8 atoms, 405 k-points, 2,304-point k-mesh for the density of states): 31 to 41 s each on 16 vCPUs (AMD EPYC).", "Of these, the runs added for the analysis of the shells (methods run: r²SCAN) used 8.3 vCPU-minutes.", "Of these, the runs added for the analysis of the Fermi level (methods run: r²SCAN) used 11 vCPU-minutes.", "A calculation may also rest on runs that weren't added for it."]}}